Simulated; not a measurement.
{"formula": "Hf12Al3Sn", "space_group": "P4/mmm", "property": "plasma frequency and Fermi velocity", "method": {"name": "r²SCAN", "program": "The DFT code and BoltzTraP2 26.3.1", "known_error": "In our tests on 28 metals, its plasma frequencies missed the measured ones by 13% in the median and were mostly too high, most of all in the magnets Fe and FeSn, at 1.7 and 2.6 times the measured."}, "notes": ["BoltzTraP2 interpolated the bands from 1088 irreducible k-points. The sums over the Fermi surface are at 300 K, without spin–orbit coupling. The plasma frequency is Drude's, unscreened. All electrons are taken to have one mean free path λ, which isn't calculated. Correlations that make electrons heavier are left out."], "structure": {"cell": {"a": 4.322, "c": 17.548}, "sites": [["Hf", "1a", 0, 0, 0], ["Hf", "1b", 0, 0, 0.5], ["Hf", "2g", 0, 0, 0.2455], ["Hf", "4i", 0, 0.5, 0.1229], ["Hf", "4i", 0, 0.5, 0.3681], ["Al", "1c", 0.5, 0.5, 0], ["Al", "2h", 0.5, 0.5, 0.2473], ["Sn", "1d", 0.5, 0.5, 0.5]], "relaxed_in": "r²SCAN", "starting_structure": "a calculated one from the Alexandria database"}, "values": {"plasma_frequency_eV": 2.91, "rms_fermi_velocity_1e5_m_per_s": 3.04, "resistivity_times_mean_free_path_1e-16_ohm_m2": 18.9, "lowest_plasma_frequency_eV": 2.6, "highest_plasma_frequency_eV": 3.06, "resistivity_times_mean_free_path_along_best_axis_1e-16_ohm_m2": 17.0, "resistivity_times_mean_free_path_along_worst_axis_1e-16_ohm_m2": 24.4}, "ground_state": {"method": "r²SCAN", "program": "dft", "energy_above_hull_meV_per_atom": 25, "magnetic_order": "none"}, "notes_on_the_results": {"notes": ["The plasma frequency is 3.06 eV in the ab plane and 2.60 along c, with a root mean square of 2.91. On their own k-mesh, these sums have 0.72 states per eV and atom at the Fermi level.", "The resistivity times λ is 17.0 × 10⁻¹⁶ Ω m² in the ab plane and 24.4 along c, with a harmonic mean of 18.9."]}, "run_times": {"this_property": ["r²SCAN single point with band energies, 9 runs (16 atoms, 243 k-points): from 18 s (bands at 84 k-points) to 3.1 min (bands at 320 k-points) on 16 vCPUs, summing to 10 min.", "BoltzTraP2, band interpolation and Boltzmann transport, 5 runs (16 atoms): from 3 s (13 bands, 40 irreducible k-points) to 11 s (13 bands, 1,088 irreducible k-points) on 4 vCPUs (Intel Xeon), summing to 24 s.", "Together these used 2.7 vCPU-hours."]}}